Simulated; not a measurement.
{"formula": "Zr7Co2Se2", "space_group": "Imm2", "property": "magnetic moments under pressure", "method": {"name": "r²SCAN, from cells of slightly less and more volume with the shape and atoms relaxed, at 0 K", "program": "dft", "known_error": "In our tests of r²SCAN on three strongly magnetic metals, the net moment's fall with pressure was within 12% of the measured one in two of them, but three times too small in YFe₂, and in 29 crystals whose d ln m/d ln V was 1 or more, another meta-GGA found no magnetic order in half, and typically differed by a factor of two in the rest."}, "caution": "Some of these results are doubtful; see the notes after them.", "values": {"log_moment_slope_with_log_volume": 25.5, "hydrostatic_bulk_modulus_GPa": 116}, "structure": {"cell": {"a": 3.509, "b": 14.027, "c": 8.75}, "sites": [["Zr", "2a", 0, 0, 0], ["Zr", "4d", 0, 0.1282, 0.4199], ["Zr", "4d", 0, 0.3175, 0.6251], ["Zr", "4d", 0, 0.3543, 0.2621], ["Co", "4d", 0, 0.2406, 0.9346], ["Se", "2a", 0, 0, 0.67], ["Se", "2b", 0, 0.5, 0.7588]], "relaxed_in": "r²SCAN", "starting_structure": "a guess, made by putting other elements into another crystal's structure, and relaxing or resizing it with learned potentials"}, "ground_state": {"method": "r²SCAN", "program": "dft", "energy_above_hull_meV_per_atom": 9, "magnetic_order": "antiferromagnetic", "kind_of_order_is_decided_in_this_method": false}, "notes_on_the_results": {"notes": ["With 2% less and more volume (steps of 0.02 in ln V), and the shape and atoms relaxed, in the same magnetic order, the pressure changes by +2.43 and −2.21 GPa, which is a bulk modulus of 116 GPa. Each 1% of volume changes a by 0.40%, b by 0.27% and c by 0.33%.", "The integral of the spin density's size, which is 0.13 μB per atom, changes by −63.03% when squeezed and by +39.03% when stretched, so d ln m/d ln V is 25.52.", "Its elastic constants didn't settle whether the structure is mechanically stable, and these results are for it with its symmetry kept.", "The remaining notes are on the crystal's structure and ground state.", "The magnetic order is undecided, since the lowest states are too close to rank with confidence. DFT often gives a metal weak moments that the real one lacks, so this one's may not be real."]}, "run_times": {"this_property": ["r²SCAN relaxation in a fixed cell, 11 runs (22 atoms, 216 k-points, spin-polarised): from 2.9 min to 11 min (both of those: 4 steps) on 16 vCPUs, summing to 66 min."]}}